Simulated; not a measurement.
{"formula": "Sn4SiSe6", "space_group": "Cc", "property": "spin–orbit splittings at the band edges", "method": {"name": "r²SCAN with spin–orbit coupling", "program": "dft", "known_error": "In our tests on 11 semiconductors with no atom heavier than tellurium, r²SCAN's split-off energies were typically 5% under the measured ones (in Carrier and Wei, arXiv:cond-mat/0403409), while its gaps are usually too narrow, and its spin splittings have had only one test against measurement (Sakano et al., arXiv:1205.3005)."}, "notes": ["The bands, and so the gap, were made self-consistent with spin–orbit coupling, with no atom moved.", "Coordinates of k are in the reciprocal axes of the conventional cell.", "The remaining notes are on the crystal's structure and ground state.", "The gap in r²SCAN+rVV10 is typically 20 to 30% too narrow, by our tests."], "caution": "The crystal's structure or ground state is in some doubt; see the notes after the results.", "values": {"r²SCAN_gap_without_the_coupling_eV": 1.28, "r²SCAN_gap_with_the_coupling_eV": 1.17, "valence_top_at": "near k = (0.58, 0, −0.42)", "conduction_bottom_at": "near k = (0.02, 0.56, 0)", "valence_spin_splitting_meV": 39, "conduction_spin_splitting_meV": 94}, "structure": {"cell": {"a": 17.306, "b": 6.933, "c": 13.136, "beta": 122.57}, "sites": [["Sn", "4a", 0, 0.0895, 0], ["Sn", "4a", 0.0005, 0.3609, 0.2702], ["Sn", "4a", 0.1733, 0.1619, 0.7965], ["Sn", "4a", 0.3161, 0.2933, 0.2008], ["Si", "4a", 0.2511, 0.2337, 0.5811], ["Se", "4a", 0.0178, 0.2447, 0.8202], ["Se", "4a", 0.0963, 0.2483, 0.5146], ["Se", "4a", 0.1432, 0.2159, 0.2097], ["Se", "4a", 0.2828, 0.4908, 0.5081], ["Se", "4a", 0.3008, 0.0278, 0.0285], ["Se", "4a", 0.3394, 0.2318, 0.7869]], "relaxed_in": "r²SCAN+rVV10", "starting_structure": "a calculated one from the Alexandria database"}, "ground_state": {"method": "r²SCAN+rVV10", "program": "dft", "energy_above_hull_meV_per_atom": 105, "magnetic_order": "none"}, "notes_on_the_results": {"notes": ["Without the coupling, neither edge is a threefold level that lies clear of the other bands, so no split-off energy is given.", "Spins at the valence edge: the band's two branches lie 39 meV apart. The edge lies 0.159 Å⁻¹ from the zone-boundary point k = (1, 0, −0.5), where time reversal makes them meet, and 357 meV higher than the band there. That is more than the splitting, so the edge has been moved by something else, and no linear coefficient describes it.", "Spins at the conduction edge: the band's two branches lie 94 meV apart, with their spins roughly along [0 0 1]. The edge is a valley away from the k-points at which time reversal makes them meet, so it has no linear coefficient. Of such points the band comes nearest to the edge at the zone-boundary point k = (0.5, 0.5, −0.5), 75 meV higher, near which its branches part by 2αk, with α of 1.29 eV Å roughly along [2 1 1] and next to nothing across it.", "The remaining notes are on the crystal's structure and ground state.", "The crystal's relaxation moved far from the starting structure."]}, "run_times": {"this_property": ["r²SCAN single point (22 atoms, 24 k-points): 21 s on 4 vCPUs (AMD EPYC).", "r²SCAN single point (22 atoms, 72 k-points): 22 s on 16 vCPUs (AMD EPYC).", "r²SCAN single point with band energies, 2 runs (22 atoms, 24 k-points): 23 s (bands at 46 k-points) and 80 s (bands at 54 k-points) on 16 vCPUs.", "r²SCAN+SOC single point with band energies (22 atoms, 24 k-points, with a search for the band edges over many further k-points): 2.5 min on 16 vCPUs (AMD EPYC).", "Together these used 76 vCPU-minutes."]}}